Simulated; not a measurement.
{"formula": "Ba2Ca2BiSbS", "space_group": "I4mm", "property": "Seebeck coefficient against doping and temperature", "of": {"carriers": "holes"}, "method": {"name": "Boltzmann equation at a constant relaxation time, on r²SCAN's bands with spin–orbit coupling and without rVV10", "program": "The DFT code and BoltzTraP2 26.3.1", "known_error": "In our tests on 18 doped crystals with gaps under 1 eV in r²SCAN, it missed 76 measured coefficients by 24 μV/K in the median, and nine in ten by under 100. Our checks add no k-points between the lines that a note describes, so a value can occasionally be off by several times what they show, above all where many bands cross near an edge, as in a supercell."}, "notes": ["The undoped values hang on the gap, and the coefficient above all on the assumption that electrons and holes have the same relaxation time. At 300 K they hold only for a perfect crystal, since a real one's defects can outnumber so few carriers.", "Each mass is that of one parabolic band with as many holes and the same conductivity or Seebeck coefficient. Those are of the holes alone, and count the undoped crystal's own among them.", "While one sign of carrier conducts, the coefficient depends on how the relaxation time changes with energy, and not on its length. The second set of values has scattering in proportion to the density of states, which in doped crystals missed measurements by more, nearly always falling short, and sometimes had the wrong sign.", "The highest power factor is sought among the dopings of 10¹⁷ to 10²¹ per cm³ that give the coefficient the carriers' own sign, and leave the Fermi level within 0.5 eV of the gap.", "Doping only moves the Fermi level in the static crystal's bands, which is crude at 10²¹ per cm³. Phonon drag and polarons are left out, and whether the crystal can be so doped or so heated isn't calculated.", "The remaining notes are on the crystal's structure and ground state.", "The ground state's two gaps alone don't show whether spin–orbit coupling has inverted the bands.", "Without spin–orbit coupling, the gap in r²SCAN+rVV10 of a compound of Pb, Bi or Po can be far wider than the real one, as it is in PbTe and Bi₂Te₃.", "With spin–orbit coupling a gap in r²SCAN+rVV10 is usually too narrow, unless the bands are inverted, so it needn't be nearer the real one than the gap without."], "caution": "Some of these results are doubtful; see the notes after them.", "structure": {"cell": {"a": 5.241, "c": 18.062}, "sites": [["Ba", "2a", 0, 0, 0], ["Ba", "2a", 0, 0, 0.3472], ["Ca", "4b", 0, 0.5, 0.1715], ["Bi", "2a", 0, 0, 0.8003], ["Sb", "2a", 0, 0, 0.5471], ["S", "2a", 0, 0, 0.1733]], "relaxed_in": "r²SCAN+rVV10", "starting_structure": "a calculated one from the Open Quantum Materials Database"}, "values": {"net_doping_per_cm3": [1e+18, 1e+19, 1e+20, 1e+21], "seebeck_coefficient_microvolt_per_K": {"300 K": [398, 211, 72, 16], "600 K": [366, 304, 136, 36], "900 K": [23, 276, 183, 58]}, "seebeck_coefficient_with_scattering_by_density_of_states_microvolt_per_K": {"300 K": [330, 145, 23, -14], "600 K": [208, 231, 70, -18], "900 K": [-110, 147, 110, -13]}, "seebeck_coefficient_by_axis_microvolt_per_K": {"a": {"300 K": [398, 209, 67, 17], "600 K": [365, 299, 129, 38], "900 K": [18, 270, 177, 60]}, "c": {"300 K": [458, 300, 198, 12], "600 K": [398, 438, 233, 25], "900 K": [110, 371, 252, 46]}}, "conductivity_over_relaxation_time_1e18_per_ohm_m_s": {"300 K": [0.11, 1.0, 6.7, 28], "600 K": [0.094, 0.73, 5.8, 26], "900 K": [0.4, 0.67, 4.8, 24]}, "conductivity_over_relaxation_time_by_axis_1e18_per_ohm_m_s": {"a": {"300 K": [0.16, 1.5, 9.7, 36], "600 K": [0.14, 1.1, 8.1, 34], "900 K": [0.56, 0.94, 6.7, 32]}, "c": {"300 K": [0.004, 0.038, 0.77, 12], "600 K": [0.01, 0.079, 1.1, 11], "900 K": [0.068, 0.12, 1.1, 9.1]}}, "undoped_seebeck_coefficient_microvolt_per_K": {"300 K": -3, "600 K": -30, "900 K": -34}, "undoped_seebeck_coefficient_with_scattering_by_density_of_states_microvolt_per_K": {"300 K": -294, "600 K": -194, "900 K": -144}, "undoped_seebeck_coefficient_by_axis_microvolt_per_K": {"a": {"300 K": 21, "600 K": -24, "900 K": -39}, "c": {"300 K": -598, "600 K": -131, "900 K": 48}}, "undoped_conductivity_over_relaxation_time_1e18_per_ohm_m_s": {"300 K": 0.00037, "600 K": 0.06, "900 K": 0.4}, "undoped_conductivity_over_relaxation_time_by_axis_1e18_per_ohm_m_s": {"a": {"300 K": 0.00053, "600 K": 0.085, "900 K": 0.57}, "c": {"300 K": 4.3e-05, "600 K": 0.0088, "900 K": 0.067}}, "undoped_carriers_of_each_sign_per_cm3": {"300 K": 1700000000000000.0, "600 K": 3.6e+17, "900 K": 3e+18}, "fermi_level_below_the_valence_band_top_eV": {"300 K": [-0.05, 0.01, 0.12, 0.41], "600 K": [-0.17, -0.06, 0.09, 0.39], "900 K": [-0.23, -0.14, 0.05, 0.37]}, "conductivity_mass_in_electron_masses": {"300 K": [0.27, 0.28, 0.42, 1.0], "600 K": [0.38, 0.39, 0.49, 1.1], "900 K": [0.5, 0.51, 0.58, 1.2]}, "seebeck_mass_in_electron_masses": {"300 K": [0.48, 0.49, 0.53, 0.53], "600 K": [0.53, 0.53, 0.57, 0.6], "900 K": [0.58, 0.58, 0.6, 0.65]}, "highest_power_factor_over_relaxation_time_1e10_W_per_m_K2_s": {"300 K": 4.8, "600 K": 11, "900 K": 16}, "doping_at_that_power_factor_per_cm3": {"300 K": 2e+19, "600 K": 7e+19, "900 K": 1e+20}, "seebeck_coefficient_at_that_power_factor_microvolt_per_K": {"300 K": 153, "600 K": 157, "900 K": 160}, "gap_of_these_bands_eV": 0.42}, "ground_state": {"method": "r²SCAN+rVV10", "program": "dft", "energy_above_hull_meV_per_atom": 0, "magnetic_order": "none"}, "notes_on_the_results": {"notes": ["The undoped crystal's own electrons and holes change the coefficient by 10 μV/K or more up to 10¹⁸ per cm³ at 600 K and up to 10¹⁹ at 900 K, and the second set's often at heavier doping and lower temperature too. Those values hang on the gap, and on giving electrons and holes the same relaxation time. r²SCAN usually makes a gap too narrow. HSE06 gives these bands a gap of 0.56 eV.", "The bands have a gap of 0.42 eV, against a gap of 0.83 eV without spin–orbit coupling.", "Within 0.3 eV of their top, the valence bands have maxima at the zone-boundary point k = (0, 0, 1) (one valley) and at Γ (one valley, 0.14 eV lower). Here k is in the reciprocal axes of the conventional cell. Valleys with a barrier of under 15 meV between them count as one. Where two bands cross, the interpolation can make the crossing look like a valley.", "The sums count the calculated bands' states within 1.2 eV of the band edges, with BoltzTraP2's limit on the Fermi function's argument (fd._FD_XMAX) set to 60. For the second set, our script finds the mean squared velocity at each energy in bins of 0.005 meV, on up to eight randomly shifted k-meshes.", "BoltzTraP2 interpolated the bands from 176 k-points that symmetry leaves distinct, and misses further points near the edges by about 1 meV. The crystal's lattice planes lie up to 9.0 Å apart, so each k-point near a band edge was put on a line of 12 across the zone, at right angles to those planes. As a check, the sums were repeated with lines of half as many, and with a Fourier series that is smoother from one line to the next, each time with other random shifts. That changes the given tables of Seebeck coefficients and conductivities by 2% or less, with a coefficient's size taken as at least 86 μV/K and at most 500.", "The values without an axis are for grains of all orientations side by side. It can conduct under 5% as well along c as it does at best, so the coefficient there is of little use, and a few carriers of the other sign can set it."]}, "run_times": {"this_property": ["r²SCAN single point, 2 runs (7 atoms): 7 s (36 k-points) and 15 s (147 k-points) on 4 vCPUs (AMD EPYC).", "r²SCAN single point with band energies, 2 runs (7 atoms, 100 k-points): 15 s (bands at 10 k-points) and 25 s (bands at 61 k-points) on 4 vCPUs (AMD EPYC).", "r²SCAN+SOC single point with band energies, 4 runs (7 atoms, 72 k-points): from 11 s (bands at 35 k-points) to 21 s (bands at 43 k-points) on 16 vCPUs (AMD EPYC), summing to 60 s.", "r²SCAN+SOC single point with band energies (7 atoms, 72 k-points, bands at 89 k-points): 2.7 min on 4 vCPUs (Intel Xeon).", "BoltzTraP2, band interpolation and Boltzmann transport, 3 runs (7 atoms, 18 bands): from 32 s to 39 s (both of those: 176 irreducible k-points) on 4 vCPUs (AMD EPYC), summing to 1.8 min.", "BoltzTraP2, band interpolation and search for valleys (7 atoms, 18 bands, 93 irreducible k-points): 4 s on 4 vCPUs (Intel Xeon).", "Together these used 38 vCPU-minutes."]}}